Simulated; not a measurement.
{"formula": "La3SbS6", "space_group": "Cmc2_1", "property": "point defect", "of": {"defect": "interstitial La"}, "method": {"name": "HSE06 supercell at one k-point, with the atoms held where r²SCAN+rVV10 left them after a search in PBEsol, and corrected for its size", "program": "VASP 6.6.1, with our DFT code for the band gap and the permittivities, and pydefect 0.10.1 for the correction"}, "notes": ["Charges from +3 to +1 were calculated, in a supercell of 60 atoms whose images lie 11.3 Å apart. There, at one mean-value k-point, away from Γ, VASP relaxed eight defect structures with PBEsol, and then, with r²SCAN+rVV10, the best at each charge that the defect held. A relaxation stops, often at its first step in the second functional, once it is predicted to gain under 4 meV more in the first or 8 meV in the second, and that gain is counted. One that runs out of steps may have up to 50 meV left. The size correction (after Kumagai and Oba) uses a static permittivity of 14 to 35 by axis.", "Only its likeliest places were calculated, so a lower one may have been missed. Only the nearest neighbours are listed, so longer bonds may be left out.", "The remaining notes are on the crystal's structure and ground state.", "The gap in r²SCAN+rVV10 is typically 20 to 30% too narrow, by our tests."], "caution": "Some of these results are doubtful; see the notes after them.", "structure": {"cell": {"a": 11.065, "b": 13.846, "c": 7.078}, "sites": [["La", "4a", 0, 0.0998, 0], ["La", "8b", 0.186, 0.3979, 0.0814], ["Sb", "4a", 0, 0.326, 0.6091], ["S", "4a", 0, 0.2699, 0.2306], ["S", "4a", 0, 0.4849, 0.8358], ["S", "8b", 0.162, 0.2412, 0.7846], ["S", "8b", 0.1638, 0.024, 0.2892]], "relaxed_in": "r²SCAN+rVV10", "starting_structure": "a calculated one from the Alexandria database"}, "values": {"host_band_gap_eV": 1.99, "stable_charges": null, "transition_levels": [{"charges": "+3/+1", "above_valence_band_eV": 0.78, "below_conduction_band_eV": 1.2}, {"charges": "+1/0", "above_valence_band_eV": null, "below_conduction_band_eV": null}]}, "ground_state": {"method": "r²SCAN+rVV10", "program": "our DFT code", "energy_above_hull_meV_per_atom": 49, "magnetic_order": "none"}, "notes_on_the_results": {"notes": ["VASP then ran HSE06 on three of the defect's structures and on the perfect cell, with the atoms held. Those are the states that were stable in r²SCAN or might become so, with any other spin that lay lowest in PBEsol but that neither of the two could hold, and the hybrid hasn't tested any other charge. The valence-band top is the perfect cell's highest level, moved by r²SCAN's step from its k-point to the true top, and the gap of 2.0 eV is HSE06's by our DFT code. These values leave out spin–orbit coupling, which narrows the ground state's gap by 0.02 eV.", "The study in r²SCAN has these doubts. No charge more negative than +1 was calculated. The defect may rearrange again to take more carriers, so which of those are stable isn't known. The hybrid ran only on its structures, so a level beside a charge of 0 isn't settled here either.", "As the Fermi level rises through the gap, the defect's charge seems to go from +3 to +1, then 0. (+3/+1) lies 0.78 eV above the valence-band top and 1.20 eV below the conduction-band bottom. It takes more than one electron at once (negative U), and there the charge +2 lies 0.15 eV higher. (+1/0) isn't settled: at a charge of 0, its electron might trap itself in so polar a crystal, and no distortion that would trap it was calculated. It isn't known whether the defect can turn negative.", "Counting from the valence-band top, the study from r²SCAN+rVV10's energies, in the same gap, has (+3/+1) at 0.73 eV; (+1/0) not settled. Not all of that study's levels are settled.", "At a charge of +3, it has 7 S at 2.83 to 3.17 Å and 1 Sb at 3.28 Å. At a charge of +1, it has 6 S at 2.74 to 3.17 Å and 1 Sb at 3.22 Å, and 2 S atoms have moved 0.8 to 0.9 Å off their sites.", "Where La has a partly filled d or f shell, its levels are less sure, since its structures and spins come from semilocal functionals, and a hybrid too can misplace such a shell. Much of the conduction-band bottom lies on La, whose 4f levels r²SCAN+rVV10 misplaces, so the defect's levels are less sure than usual."], "on_the_method": {"known_error": "This sort of defect wasn't checked systematically, but donors' levels deeper than 0.1 eV were 0.3 eV from measured ones on average, and anion vacancies' 0.5 eV."}}, "run_times": {"this_property": ["Our DFT code, r²SCAN single point (20 atoms, 16 k-points): 22 s on 4 vCPUs (AMD EPYC).", "Our DFT code, r²SCAN single point (20 atoms, 90 k-points): 33 s on 16 vCPUs (Intel Xeon).", "Our DFT code, r²SCAN single point with band energies, 2 runs (20 atoms, 16 k-points): 20 s (bands at 40 k-points) and 33 s (bands at 48 k-points) on 16 vCPUs (AMD EPYC).", "Our DFT code, HSE06 single point with band energies (20 atoms, 16 k-points, bands at 4 k-points): 3.6 min on 16 vCPUs (AMD EPYC).", "Our DFT code, r²SCAN single point with band energies (20 atoms, 36 k-points, bands at 4 k-points): 49 s on 4 vCPUs (Intel Xeon).", "Our DFT code, r²SCAN DFPT Γ-point phonons, permittivity and Born charges with their ground state (20 atoms, 32 k-points, further k-points of its own for the field's response): 68 s on 16 vCPUs (AMD EPYC).", "pydefect, finite-size charge corrections, 14 runs: 2 to 3 s each on 4 vCPUs (AMD EPYC), summing to 29 s.", "Its runs, timed or not, include those on the perfect crystal, and the semilocal search for the defect's structures."]}}